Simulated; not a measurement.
{"formula": "Am3NbO7", "space_group": "P-1", "property": "relaxed structure and formation energy", "method": {"name": "r²SCAN", "program": "dft", "known_error": "On compounds of Pa to Cm in our tests, with or without rVV10, it missed over 50 measured formation enthalpies by 0.07 to 0.08 eV per atom and 147 volumes by 2.2% on average."}, "notes": ["DFT took every step of the relaxation. No distortion of lower symmetry was looked for, except any that an order of spins or orbitals brings, so the crystal may be unstable against one.", "The values with spin–orbit coupling rest on a further run, with no atom moved and the spins started along c. All the others leave it out. With Pa to Cm we haven't tested the coupling's effect on the formation energy against measurement, and it can differ much between functionals and between programs.", "The hull is built from a list of measured and predicted phases of these elements, in the same method. Most of those were relaxed by a learned potential and then loosely by DFT, which in a few left the potential's cell as it was.", "In our tests the cohesive energies of 22 transition metals missed by 0.4 eV per atom on average, and a compound carries its elements' errors in proportion.", "In our tests the cohesive energies of Th to Cm missed by up to 1 eV per atom.", "The density takes Am's mass number as 243.", "A label such as Am1 counts that element's sites, in the structure's order.", "The formation energy is relative to distorted double hcp Am (antiferromagnetic in r²SCAN, unlike the real metal), bcc Nb and O₂ molecules.", "Nearly all the compounds of Am from which the hull is built are copies of like elements' compounds, so a missing competing phase is likelier than usual.", "A partly filled 5f shell has several states in r²SCAN, and a calculation can end in one that is up to 0.1 eV per atom above the lowest, with another gap and another ranking of the magnetic orders. In our tests against measurement, r²SCAN bound trivalent americium too weakly, by about 0.8 eV for each Am atom, and tetravalent by 0.4. So it can make americium divalent where it really isn't.", "The moments on americium are the spins alone, without the orbital moment. In trivalent americium, the usual kind, the orbital moment cancels the spin, so americium may really have no moment.", "Americium has no stable isotope, so this crystal is radioactive.", "r²SCAN can choose the wrong magnetic order, or give one to a crystal that really has none."], "caution": "Some of these results are doubtful; see the notes after them.", "values": {"formation_energy_eV_per_atom": -3.223, "energy_above_hull_meV_per_atom": 0, "cohesive_energy_eV_per_atom": 6.24, "band_gap_eV": 0.19, "gap_is_direct": false, "least_direct_gap_eV": 0.24, "density_g_per_cm3": 9.93, "volume_Å3_per_atom": 14.2, "magnetic_order": "ferromagnetic", "kind_of_order_is_decided_in_this_method": false, "net_moment_μB_per_formula_unit": 18.0, "formation_energy_with_spin_orbit_eV_per_atom": -3.26, "band_gap_with_spin_orbit_eV": 0.15, "dimensions_of_bonding": 3, "is_polar": false, "nearest_neighbours_Å": {"Nb–O": 1.98, "Am–O": 2.22}, "neighbours": {"Am1": "8 O (7 at 2.28 to 2.62 and 1 at 3.15 Å) [distorted AmO₈ cube]", "Am2": "7 O at 2.36 to 2.50 Å", "Am3": "7 O at 2.22 to 2.55 Å", "Nb1 and Nb2": "6 O at 1.98 to 2.04 Å [NbO₆ octahedron, angles 84 to 96°]", "O1, O2, O4 and O5": "1 Nb at 1.98 to 2.04 Å and 3 Am at 2.38 to 2.62 Å", "O3": "2 Nb at 1.99 and 2.00 Å (152° apart) and 2 Am at 2.55 and 3.15 Å", "O6 and O7": "4 Am at 2.22 to 2.39 Å"}, "shortest_distances_of_other_pairs_Å": {"Am–Nb": 3.55, "Am–Am": 3.66, "Nb–Nb": 3.88}, "lowest_mixture_of_other_formulas": [{"formula": "Am6NbO12", "space_group": "R-3", "share_of_atoms": 0.72, "formation_energy_eV_per_atom": -3.237, "structure_is_by_analogy": true}, {"formula": "AmNbO4", "space_group": "C2/c", "share_of_atoms": 0.227, "formation_energy_eV_per_atom": -3.183, "structure_is_by_analogy": true}, {"formula": "AmNb2O4", "space_group": "Pbcm", "share_of_atoms": 0.053, "formation_energy_eV_per_atom": -2.769, "structure_is_by_analogy": true}], "energy_above_that_mixture_meV_per_atom": -24}, "structure": {"cell": {"a": 6.533, "b": 6.515, "c": 7.75, "alpha": 72.76, "beta": 89.94, "gamma": 82.83}, "sites": [["Am", "2i", 0.2506, 0.4737, 0.3838], ["Am", "2i", 0.2569, 0.4721, 0.8804], ["Am", "2i", 0.4583, 0.9936, 0.2514], ["Nb", "1a", 0, 0, 0], ["Nb", "1b", 0, 0, 0.5], ["O", "2i", 0.0774, 0.6718, 0.5983], ["O", "2i", 0.0796, 0.6761, 0.0635], ["O", "2i", 0.0711, 0.9691, 0.2585], ["O", "2i", 0.2835, 0.0718, 0.5128], ["O", "2i", 0.2847, 0.0705, 0.952], ["O", "2i", 0.4407, 0.3516, 0.1628], ["O", "2i", 0.4544, 0.3666, 0.6586]], "relaxed_in": "r²SCAN", "before_relaxation": {"source": "a guess, made by putting other elements into another crystal's structure, with its cell estimated from like compounds, by learned potentials and a fit to DFT's volumes", "space_group": "P-1", "cell": {"a": 6.467, "b": 6.595, "c": 7.694, "alpha": 73.19, "beta": 89.82, "gamma": 82.78}, "sites": [["Am", "2i", 0.2622, 0.4561, 0.3911], ["Am", "2i", 0.2616, 0.4645, 0.883], ["Am", "2i", 0.4519, 0.9927, 0.2497], ["Nb", "1a", 0, 0, 0], ["Nb", "1b", 0, 0, 0.5], ["O", "2i", 0.0772, 0.6737, 0.6002], ["O", "2i", 0.0792, 0.6801, 0.0573], ["O", "2i", 0.0797, 0.9673, 0.2591], ["O", "2i", 0.2889, 0.0693, 0.5149], ["O", "2i", 0.2894, 0.0709, 0.9509], ["O", "2i", 0.4428, 0.3497, 0.1643], ["O", "2i", 0.4566, 0.3629, 0.6588]]}}, "notes_on_the_results": {"notes": ["Through its 8 O, Am1 shares edges with 9 Am and 3 Nb. Through its 7 O, Am2 shares edges with 8 Am and 1 Nb, and corners with 1 Am and 2 Nb. Through its 7 O, Am3 shares edges with 7 Am and 2 Nb, and corners with 1 Am and 2 Nb. Through its 6 O, each Nb shares edges with 6 Am, and corners with 4 Am and 2 Nb (Nb–O–Nb 152°).", "Another structure of this formula, one built by analogy with a form of Sm₃NbO₇, in space group Cmcm, lies 3 meV per atom below the crystal, which counts as a tie, and has nearly the same volume.", "The relaxed crystal is itself among the listed phases, one built by analogy with a form of Sm₃NbO₇.", "The magnetic order is undecided, since the lowest states are too close to rank with confidence.", "The gap depends on the order: in r²SCAN and on the same k-points, another state, with opposed spins and no net moment, has a gap that is 0.06 eV wider.", "The band gap is indirect, from the zone-boundary point k = (0, 0.5, 0) to a point near k = (0.53, 0.2, −0.17). Both edges of the gap belong to the majority spin. The least direct gap within one spin lies at a point near k = (0.26, 0.25, −0.04). r²SCAN puts the filled 5f levels of americium too high and the empty ones too low, so the real gap may be much wider than r²SCAN's, as it was by 1.5 to 2 eV in our tests of three dioxides. Here k is in the reciprocal axes of the conventional cell.", "Spin–orbit coupling changes the gap by at most a third, and on average narrows the direct gaps by under a third of the least one, so the bands are taken not to be inverted by it."]}, "run_times": {"relaxation_and_ground_state": ["r²SCAN single point, 54 runs (spin-polarised): from 29 s (22 atoms, 72 k-points, light settings) to 5.9 min (44 atoms, 72 k-points) on 16 vCPUs (Intel Xeon), summing to 82 min.", "r²SCAN relaxation (22 atoms, 72 k-points, spin-polarised, 7 steps): 6.3 min on 16 vCPUs (Intel Xeon).", "r²SCAN single point with band energies, 3 runs (22 atoms, spin-polarised): from 54 s (48 k-points, bands at 21 k-points) to 3.7 min (144 k-points, bands at 62 k-points) on 16 vCPUs (Intel Xeon), summing to 7.8 min.", "r²SCAN+SOC single point with band energies, 2 runs (22 atoms, 48 k-points): 10 min (bands at 21 k-points) and 27 min (with a search for the band edges over many further k-points) on 16 vCPUs (Intel Xeon).", "Together these used 36 vCPU-hours."]}}